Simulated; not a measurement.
{"formula": "CoCrCl6", "space_group": "C2", "property": "orbital make-up of the electronic states", "method": {"name": "r²SCAN+U+rVV10 (U = 2.3 eV on Co and 1 eV on Cr), with Löwdin's projections of the states", "program": "our DFT code", "known_error": "In our tests on eleven compounds of Cr to Ni, VASP's U, which acts on other orbitals than our DFT code's, gave the d states 1 to 9 points more of the valence edge, in one made the lowest empty state another band's, and moved the d states' centre up by up to 0.4 eV and the anion's p down by up to 0.6 in the five where those were compared, while another choice of orbitals often changes a share by 10 to 60% of itself."}, "notes": ["Our DFT code projects the states on free atoms' orbitals, made orthogonal by Löwdin's method, and our own script averages over energy, so counts and shares are approximate.", "A shell's centre is the mean energy of the middle 80% of its filled states, over all its element's atoms, and its marks are the means around their 10% and 90% points. Its count includes its share of the bonds, so a formally empty shell has one too.", "Energies are from the valence-band top, and states are counted down to −12 eV, or −17 for Cr 3d and Cl 3p. A shell may have gaps between its marks, so its centre is a mean and needn't be a level. Weight in a distant band can pull a mark far out, and the centre too.", "The U lowers the filled states of the shell that it acts on and raises the empty ones, so these figures depend on its size.", "The shares of the highest filled and the lowest empty state are means over any states that are degenerate with them. Those within 0.3 eV can differ, since a flatter band nearby can outweigh that state.", "The rest of the states lies in shells that aren't named, such as most elements' outer s, or in no orbital, as between the atoms. Most metals' empty p shells aren't projected on, so their neighbours' counts and shares take in part of that weight.", "The remaining notes are on the crystal's structure and ground state.", "In our tests on five chlorides and bromides, the gap in r²SCAN with a U was up to 1.5 eV too narrow.", "r²SCAN+U+rVV10 can choose the wrong magnetic order, or give one to a crystal that really has none."], "caution": "The crystal's structure or ground state is in some doubt; see the notes after the results.", "values": {"filled_shells": {"Co 3d": {"electrons_per_atom": 7.4, "centre_eV": -2.55, "lower_mark_eV": -4.2, "upper_mark_eV": -0.9}, "Cr 3d": {"electrons_per_atom": 4.5, "centre_eV": -2.16, "lower_mark_eV": -5.4, "upper_mark_eV": -0.4}, "Cl 3p": {"electrons_per_atom": 5.4, "centre_eV": -2.31, "lower_mark_eV": -4.3, "upper_mark_eV": -0.6}}, "shares_within_0.3_eV_of_the_valence_band_top_percent": {"Cl 3p": 69, "Cr 3d": 26, "Co 3d": 4, "the rest": 1}, "shares_within_0.3_eV_of_the_conduction_band_bottom_percent": {"Co 3d": 61, "Cl 3p": 35, "Cr 3d": 2, "the rest": 3}, "shares_of_the_highest_filled_state_percent": {"Cl 3p": 69, "Cr 3d": 28, "Co 3d": 3, "the rest": 1}, "shares_of_the_lowest_empty_state_percent": {"Co 3d": 63, "Cl 3p": 32, "Cr 3d": 1, "the rest": 3}, "other_spins_edge_below_the_valence_band_top_eV": 0.26, "other_spins_edge_above_the_conduction_band_bottom_eV": 0.11, "top_and_bottom_have_opposite_spins": false}, "structure": {"cell": {"a": 5.866, "b": 10.159, "c": 6.026, "beta": 108.22}, "sites": [["Co", "2a", 0, 0, 0], ["Cr", "2a", 0, 0.3332, 0], ["Cl", "4c", 0.2187, 0.1617, 0.2301], ["Cl", "4c", 0.2425, 0.9923, 0.7729], ["Cl", "4c", 0.2426, 0.8461, 0.2285]], "relaxed_in": "r²SCAN+U+rVV10 (U = 2.3 eV on Co and 1 eV on Cr)", "starting_structure": "a calculated one from the Open Quantum Materials Database"}, "ground_state": {"method": "r²SCAN+U+rVV10", "program": "our DFT code", "energy_above_hull_meV_per_atom": 46, "magnetic_order": "ferromagnetic", "kind_of_order_is_decided_in_this_method": false}, "notes_on_the_results": {"notes": ["The remaining notes are on the crystal's structure and ground state.", "The magnetic order is undecided, since the lowest states are too close to rank with confidence.", "The gap depends on the order: in r²SCAN+U+rVV10 and on the same k-points, another state, with opposed spins and no net moment, has a gap that is 0.15 eV wider."]}, "run_times": {"this_property": ["Our DFT code, r²SCAN+U+rVV10 single point with density of states (8 atoms, 5×5×5 k-mesh, 1,440-point k-mesh for the density of states, spin-polarised): 2.9 min on 16 vCPUs (Intel Xeon)."]}}